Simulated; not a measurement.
{"formula": "Mg4Cu2Zn3", "space_group": "C2/m", "property": "plasma frequency and Fermi velocity", "method": {"name": "r²SCAN", "program": "The DFT code and BoltzTraP2 26.3.1", "known_error": "In our tests on 28 metals, its plasma frequencies missed the measured ones by 13% in the median and were mostly too high, most of all in the magnets Fe and FeSn, at 1.7 and 2.6 times the measured."}, "notes": ["BoltzTraP2 interpolated the bands from 2974 irreducible k-points. The sums over the Fermi surface are at 300 K, without spin–orbit coupling. The plasma frequency is Drude's, unscreened. All electrons are taken to have one mean free path λ, which isn't calculated. Correlations that make electrons heavier are left out."], "structure": {"cell": {"a": 13.279, "b": 4.231, "c": 5.47, "beta": 101.21}, "sites": [["Mg", "4i", 0.2186, 0, 0.2035], ["Mg", "4i", 0.4119, 0, 0.6198], ["Cu", "4i", 0.4056, 0, 0.0922], ["Zn", "2a", 0, 0, 0], ["Zn", "4i", 0.1317, 0, 0.6938]], "relaxed_in": "r²SCAN", "starting_structure": "a calculated one from the Alexandria database"}, "values": {"plasma_frequency_eV": 6.4, "rms_fermi_velocity_1e5_m_per_s": 9.87, "resistivity_times_mean_free_path_1e-16_ohm_m2": 12.7, "lowest_plasma_frequency_eV": 5.52, "highest_plasma_frequency_eV": 7.57, "resistivity_times_mean_free_path_along_best_axis_1e-16_ohm_m2": 9.4, "resistivity_times_mean_free_path_along_worst_axis_1e-16_ohm_m2": 16.3}, "ground_state": {"method": "r²SCAN", "program": "dft", "energy_above_hull_meV_per_atom": 92, "magnetic_order": "none"}, "notes_on_the_results": {"notes": ["The plasma frequency is 7.57 eV along b, 5.92 at 33° from the normal to the ab plane and 5.52 at 12° from [10−1], with a root mean square of 6.40. On their own k-mesh, these sums have 0.27 states per eV and atom at the Fermi level.", "The resistivity times λ is 9.40 × 10⁻¹⁶ Ω m² along b, 14.6 at 22° from the normal to the ab plane and 16.3 at 2° from [10−1], with a harmonic mean of 12.7."]}, "run_times": {"this_property": ["r²SCAN single point with band energies, 8 runs (9 atoms, 324 k-points): from 10 s (bands at 320 k-points) to 25 s (bands at 1,487 k-points) on 16 vCPUs (AMD EPYC), summing to 2.1 min.", "BoltzTraP2, band interpolation and Boltzmann transport, 4 runs (9 atoms): from 12 s (6 bands, 384 irreducible k-points) to 57 s (6 bands, 2,974 irreducible k-points) on 4 vCPUs (AMD EPYC), summing to 94 s.", "Together these used 40 vCPU-minutes."]}}